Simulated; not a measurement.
{"formula": "Mg2Ir5AlP2", "space_group": "P4/mbm", "property": "Mössbauer parameters", "of": {"nucleus": "193Ir"}, "method": {"name": "r²SCAN", "program": "dft", "known_error": "These runs use's own PAW data, which differ from the ground state's."}, "notes": ["Spin–orbit coupling is left out, which can move the gradients at and beside Ir. In our tests it moved some heavy elements' by next to nothing, and Bi's in Bi₂Se₃ by over half."], "caution": "Some of these results are doubtful; see the notes after them.", "structure": {"cell": {"a": 9.292, "c": 3.367}, "sites": [["Mg", "4g", 0.1724, 0.6724, 0], ["Ir", "2c", 0, 0.5, 0.5], ["Ir", "8j", 0.0726, 0.2081, 0.5], ["Al", "2a", 0, 0, 0], ["P", "4g", 0.3706, 0.8706, 0]], "relaxed_in": "r²SCAN", "starting_structure": "a calculated one from the Alexandria database"}, "values": {"sites": {"Ir1": {"isomer_shift_mm_per_s": -0.41, "quadrupole_splitting_mm_per_s": 1.96, "Vzz_1e21_V_per_m2": 11.9, "asymmetry": 0.63, "Vzz_axis": "along c"}, "Ir2": {"isomer_shift_mm_per_s": -0.49, "quadrupole_splitting_mm_per_s": 2.92, "Vzz_1e21_V_per_m2": 18.7, "asymmetry": 0.28, "Vzz_axis": "along c"}}, "mean_isomer_shift_mm_per_s": -0.47}, "ground_state": {"method": "r²SCAN", "program": "dft", "energy_above_hull_meV_per_atom": 95, "magnetic_order": "none"}, "notes_on_the_results": {"notes": ["The parameters are for atoms at rest. Velocities are for the γ ray of 73 keV. The splitting has the sign of eQVzz, for the ground level's tabulated quadrupole moment Q of +751 mb (Stone, IAEA, INDC(NDS)-0833, 2021). A site's number counts its element's sites in the structure's order.", "At Ir1, a coarser mesh of k-points changes the quadrupole splitting by 0.17 mm/s.", "By Löwdin's projections in the DFT code, Ir1's d orbitals hold 8.26 electrons, and dxy + dx²−y² − (dxz + dyz)/2 − dz² is +0.02, with z along the axis of Vzz; Ir2's d orbitals hold 8.23 electrons, and dxy + dx²−y² − (dxz + dyz)/2 − dz² is +0.05, with z along the axis of Vzz. These counts move charge from anions to cations, so they compare only between sites with like neighbours, and to about 0.03 electron. A positive imbalance makes Vzz more positive, but uneven p orbitals, which aren't counted, often outweigh it.", "The isomer shift is against Ir metal, from the density at the nucleus by a straight line that is fitted to the measured shifts of 7 sites. So few sites make the known error itself unsure, and five of them are complex ions, which we calculated in salts of our own choice."]}, "run_times": {"this_property": ["r²SCAN single point with electric field gradients (20 atoms, 640 k-points): 1.9 min on 4 vCPUs (Intel Xeon).", "r²SCAN single point with electric field gradients on a coarser k-mesh as a check (20 atoms, 324 k-points): 2.3 min on 4 vCPUs (Intel Xeon).", "r²SCAN single point (20 atoms, 324 k-points): 27 s on 16 vCPUs (Intel Xeon).", "Together these used 24 vCPU-minutes."]}}